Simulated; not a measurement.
{"material": "CuAu(101) on MgSiN₂(100) (β-NaFeO₂ structure)", "family": "metal films on covalent crystals", "design": {"metal": "CuAu(101)", "substrate": "MgSiN2(100)"}, "interface": "CuAu(101) on MgSiN₂(100) (β-NaFeO₂ structure)", "metal_structure": "L1₀", "model": "A clean film on a clean face, at 0 K. It is strained to a common cell with at least six of its atoms to a layer, and never to a smaller one or a multiple of that, even where the two lattices match, so it usually meets the face at many different sites. The work of adhesion is the work to part them, or twice the metal's surface energy if that is less. The contact angle follows from it by the Young–Dupré equation.", "method": "r²SCAN+rVV10 with PAW at 450 eV, in the DFT code. The learned potential PET-MAD searched for the face's reconstruction and the film's placing, and DFT relaxed the lowest that it found, with the ceramic's lower half held and the film's outer layers rigid. There is no dipole correction. Each material's crystal and surface energy, and an insulator's band edges, were calculated once beforehand, and aren't among this design's timed runs.", "check_against_measurements": {"summary": "This method failed its check. The work of adhesion was compared with published wetting, mostly read at second hand. Nearly all is of liquid drops, whose works were divided by 0.78, the median ratio of the liquids' measured tensions to the calculated surface energies. On 27 pairs, changes were 0.65 J/m² off, where 0.45 was allowed and predicting none gives 0.61, and the values were 0.7 J/m² too high on average, perhaps because the measured faces were oxidised. Changes of metal on one crystal were 0.44 off, against 0.70, and changes of crystal 0.92, against 0.36. The angle was not scored, and the height and the barrier are unchecked. Only six of the listed crystals were compared, and no film of Sb, Bi or a compound.", "properties": {}}, "warnings": ["The film is perfectly ordered, and none of its elements is let gather at a face. Its contact angle is only formal."], "work_of_adhesion_J_per_m2": 1.58, "work_to_part_J_per_m2": 1.58, "work_to_part_before_sides_relax_J_per_m2": 2.25, "work_to_part_by_PET_MAD_J_per_m2": 1.12, "given_back_as_sides_relax_J_per_m2": {"film": 0.19, "ceramic": 0.48}, "contact_angle_degrees": 83, "metal_surface_energy_J_per_m2": 1.41, "ceramic_surface_energy_mean_of_both_faces_J_per_m2": 2.28, "first_layer_above_highest_ceramic_atom_angstrom": 2.15, "first_layer_to_nearest_ceramic_atom": {"Au–N": {"least_angstrom": 2.22, "mean_angstrom": 2.93, "film_atoms": 10, "film_atoms_near_the_least": 3, "near_means_within_angstrom": 0.35}, "Au–Mg": {"least_angstrom": 2.62, "mean_angstrom": 3.18, "film_atoms": 10, "film_atoms_near_the_least": 3, "near_means_within_angstrom": 0.35}, "Au–Si": {"least_angstrom": 2.45, "mean_angstrom": 3.18, "film_atoms": 10, "film_atoms_near_the_least": 3, "near_means_within_angstrom": 0.35}, "Cu–N": {"least_angstrom": 1.94, "mean_angstrom": 2.72, "film_atoms": 10, "film_atoms_near_the_least": 4, "near_means_within_angstrom": 0.35}, "Cu–Mg": {"least_angstrom": 2.63, "mean_angstrom": 3.08, "film_atoms": 10, "film_atoms_near_the_least": 5, "near_means_within_angstrom": 0.35}, "Cu–Si": {"least_angstrom": 2.4, "mean_angstrom": 3.06, "film_atoms": 10, "film_atoms_near_the_least": 3, "near_means_within_angstrom": 0.35}}, "in_the_top_angstrom_of_a_cell_of_the_bare_face": "3 N, 2 Mg and 2 Si", "area_angstrom2": 128.3, "film_principal_strains": [0.0476, -0.0509], "angle_as_laid_between_film_shortest_in_plane_bond_and_face_shortest_repeat_degrees": 27.4, "k_mesh": [3, 2, 1], "electron_barrier_with_HSE06_edges_eV": 3.53, "ceramic_HSE06_gap_on_its_mesh_eV": 5.58, "barrier_range_over_the_middle_atoms_eV": 0.56, "barrier_definition": "The bulk's HSE06 conduction edge, lined up on the electrostatic potential at the slab's middle atoms, less the slab's r²SCAN+rVV10 Fermi level. The range is the span of those atoms' line-ups. That span is between single sites of a thin, relaxed slab, and isn't the mean's error. In 173 test designs the innermost atoms alone moved the mean by at most about 0.25 eV.", "bulk_HSE06_and_r2SCAN_edges_seconds_on_16_CPUs": 57, "crystals": ["MgSiN₂ is indexed in Pna21, with a = 5.263 Å, b = 6.444 Å, c = 4.979 Å, as DFT relaxed it. It started from the Materials Project's entry mp-3677, which PET-MAD relaxed first.", "CuAu is indexed in P4/mmm, with a = 2.845 Å, c = 3.533 Å, as DFT relaxed it. It started from the Crystallography Open Database's entry 9004223, which PET-MAD relaxed first."], "structure_relaxed_by_PET_MAD": {"cell_angstrom": [[0.0, -9.957, 0.0], [12.888, -4.979, 0.0], [0.0, 0.0, 28.879]], "elements": ["N", "N", "N", "N", "Mg", "Mg", "Mg", "Mg", "Si", "Si", "Si", "Si", "N", "N", "N", "N", "N", "N", "N", "N", "Si", "Si", "Si", "Si", "Mg", "Mg", "Mg", "Mg", "N", "N", "N", "N", "N", "N", "N", "N", "Mg", "Mg", "Mg", "Mg", "Si", "Si", "Si", "Si", "N", "N", "N", "N", "N", "N", "N", "N", "Si", "Si", "Si", "Si", "Mg", "Mg", "Mg", "Mg", "N", "N", "N", "N", "N", "N", "N", "N", "Mg", "Mg", "Mg", "Mg", "Si", "Si", "Si", "Si", "N", "N", "N", "N", "N", "N", "N", "N", "Si", "Si", "Si", "Si", "Mg", "Mg", "Mg", "Mg", "N", "N", "N", "N", "N", "N", "N", "N", "Mg", "Mg", "Mg", "Mg", "Si", "Si", "Si", "Si", "N", "N", "N", "N", "N", "N", "N", "N", "Si", "Si", "Si", "Si", "Mg", "Mg", "Mg", "Mg", "N", "N", "N", "N", "Cu", "Cu", "Cu", "Cu", "Cu", "Cu", "Cu", "Cu", "Cu", "Cu", "Au", "Au", "Au", "Au", "Au", "Au", "Au", "Au", "Au", "Au", "Cu", "Cu", "Cu", "Cu", "Cu", "Cu", "Cu", "Cu", "Cu", "Cu", "Au", "Au", "Au", "Au", "Au", "Au", "Au", "Au", "Au", "Au", "Cu", "Cu", "Cu", "Cu", "Cu", "Cu", "Cu", "Cu", "Cu", "Cu", "Au", "Au", "Au", "Au", "Au", "Au", "Au", "Au", "Au", "Au", "Cu", "Cu", "Cu", "Cu", "Cu", "Cu", "Cu", "Cu", "Cu", "Cu", "Au", "Au", "Au", "Au", "Au", "Au", "Au", "Au", "Au", "Au"], "positions_angstrom": [[0.945, -5.445, 5.5], [0.945, -0.466, 5.5], [7.389, -5.445, 5.5], [7.389, -10.423, 5.5], [0.818, -7.455, 5.537], [0.818, -2.476, 5.537], [7.262, -7.455, 5.537], [7.262, -12.433, 5.537], [3.963, -7.356, 6.056], [3.963, -2.378, 6.056], [10.407, -7.356, 6.056], [10.407, -12.335, 6.056], [3.836, -5.739, 5.852], [3.836, -10.718, 5.852], [10.28, -5.739, 5.852], [10.28, -10.718, 5.852], [2.577, -8.244, 6.28], [2.577, -3.265, 6.28], [9.021, -8.244, 6.28], [9.021, -13.222, 6.28], [2.32, -10.002, 6.349], [2.32, -5.024, 6.349], [8.764, -10.002, 6.349], [8.764, -5.024, 6.349], [5.672, -5.037, 6.391], [5.672, -10.016, 6.391], [12.116, -5.037, 6.391], [12.116, -10.016, 6.391], [5.459, -7.933, 6.592], [5.459, -2.954, 6.592], [11.903, -7.933, 6.592], [11.903, -12.912, 6.592], [2.233, -5.403, 8.116], [2.233, -10.381, 8.116], [8.677, -5.403, 8.116], [8.677, -10.381, 8.116], [2.381, -7.519, 8.281], [2.381, -2.541, 8.281], [8.825, -7.519, 8.281], [8.825, -12.498, 8.281], [5.648, -7.452, 8.318], [5.648, -2.474, 8.318], [12.092, -7.452, 8.318], [12.092, -12.431, 8.318], [5.823, -5.734, 8.411], [5.823, -10.713, 8.411], [12.267, -5.734, 8.411], [12.267, -10.713, 8.411], [0.603, -8.23, 8.925], [0.603, -3.252, 8.925], [7.047, -8.23, 8.925], [7.047, -3.252, 8.925], [0.808, -9.957, 9.025], [0.808, -4.978, 9.025], [7.252, -9.957, 9.025], [7.252, -4.978, 9.025], [4.013, -5.038, 9.099], [4.013, -10.017, 9.099], [10.458, -5.038, 9.099], [10.458, -10.017, 9.099], [4.224, -7.914, 9.228], [4.224, -2.935, 9.228], [10.668, -7.914, 9.228], [10.668, -12.893, 9.228], [0.995, -5.422, 10.725], [0.993, -0.432, 10.726], [7.43, -5.421, 10.716], [7.43, -10.397, 10.724], [0.788, -7.537, 10.89], [0.786, -2.539, 10.874], [7.232, -7.516, 10.859], [7.218, -12.505, 10.868], [4.035, -7.462, 10.949], [4.025, -2.492, 10.94], [10.47, -7.47, 10.931], [10.465, -12.445, 10.929], [3.834, -5.735, 11.058], [3.835, -10.719, 11.043], [10.274, -5.743, 11.028], [10.265, -10.719, 11.043], [2.615, -8.228, 11.577], [2.596, -3.242, 11.576], [9.037, -8.228, 11.543], [9.035, -13.206, 11.534], [2.412, -9.956, 11.665], [2.405, -4.968, 11.662], [8.844, -9.951, 11.654], [8.851, -4.973, 11.63], [5.651, -5.059, 11.76], [5.638, -9.993, 11.712], [12.074, -5.032, 11.718], [12.081, -10.027, 11.72], [5.47, -7.876, 11.891], [5.444, -2.946, 11.862], [11.89, -7.913, 11.862], [11.873, -12.886, 11.866], [2.204, -5.408, 13.376], [2.198, -10.438, 13.358], [8.646, -5.455, 13.31], [8.647, -10.408, 13.369], [2.414, -7.519, 13.575], [2.397, -2.564, 13.591], [8.832, -7.53, 13.511], [8.858, -12.496, 13.505], [5.606, -7.502, 13.629], [5.616, -2.506, 13.564], [12.008, -7.491, 13.578], [12.016, -12.484, 13.593], [5.82, -5.759, 13.768], [5.835, -10.727, 13.631], [12.225, -5.76, 13.668], [12.241, -10.746, 13.664], [0.591, -8.254, 14.144], [0.544, -3.273, 14.246], [7.062, -8.239, 14.264], [7.066, -3.272, 14.137], [0.758, -9.945, 14.197], [0.753, -4.978, 14.239], [7.22, -9.949, 14.252], [7.272, -4.961, 14.237], [4.012, -4.956, 14.388], [4.019, -10.08, 14.378], [10.414, -5.045, 14.368], [10.439, -10.014, 14.369], [4.188, -8.016, 14.431], [4.22, -2.902, 14.475], [10.58, -7.96, 14.384], [10.591, -12.94, 14.445], [15.07, -23.127, 16.791], [16.331, -25.54, 16.918], [17.636, -17.854, 16.401], [21.568, -25.471, 16.609], [18.921, -20.574, 16.59], [22.955, -27.728, 16.325], [20.265, -23.011, 16.343], [24.083, -20.475, 16.868], [25.582, -23.077, 16.287], [13.868, -20.526, 16.557], [13.797, -15.551, 16.58], [15.161, -18.012, 16.831], [16.379, -20.529, 16.884], [20.302, -17.964, 16.607], [17.59, -23.024, 16.616], [21.462, -20.494, 16.493], [19.037, -25.442, 16.649], [23.002, -22.856, 16.587], [24.226, -25.378, 16.882], [25.477, -27.922, 16.739], [13.546, -24.089, 18.919], [14.857, -16.548, 18.961], [16.087, -19.066, 19.032], [20.013, -26.578, 18.894], [17.452, -21.633, 18.954], [21.256, -19.051, 18.858], [18.713, -24.001, 18.863], [22.581, -21.525, 18.847], [23.804, -23.948, 18.969], [25.134, -26.602, 18.993], [16.162, -24.03, 19.01], [17.479, -16.613, 18.935], [18.669, -19.092, 18.79], [22.546, -26.541, 18.863], [20.015, -21.555, 18.835], [23.834, -19.034, 18.94], [21.28, -23.989, 18.795], [25.192, -21.579, 18.913], [13.484, -19.104, 18.878], [14.815, -21.566, 18.963], [15.877, -22.599, 21.163], [17.165, -25.089, 21.163], [18.454, -17.621, 21.163], [22.321, -25.089, 21.163], [19.743, -20.11, 21.163], [23.609, -27.578, 21.163], [21.032, -22.599, 21.163], [24.898, -20.11, 21.163], [13.299, -17.621, 21.163], [14.588, -20.11, 21.163], [14.588, -25.089, 21.163], [15.877, -17.621, 21.163], [17.166, -20.11, 21.163], [21.032, -27.578, 21.163], [18.454, -22.599, 21.163], [22.321, -20.11, 21.163], [19.743, -25.089, 21.163], [23.609, -22.599, 21.163], [24.898, -25.089, 21.163], [13.299, -22.599, 21.163], [14.356, -23.579, 23.379], [15.644, -16.111, 23.379], [16.933, -18.6, 23.379], [20.799, -26.068, 23.379], [18.222, -21.089, 23.379], [22.088, -18.6, 23.379], [19.511, -23.579, 23.379], [23.377, -21.089, 23.379], [24.666, -23.579, 23.379], [13.067, -21.089, 23.379], [16.933, -23.579, 23.379], [18.222, -26.068, 23.379], [19.511, -18.6, 23.379], [23.377, -26.068, 23.379], [20.799, -21.09, 23.379], [24.666, -28.558, 23.379], [22.088, -23.579, 23.379], [13.067, -16.111, 23.379], [14.356, -18.6, 23.379], [15.644, -21.09, 23.379]]}, "structure_relaxed_by_DFT": {"cell_angstrom": [[0.0, -9.957, 0.0], [12.888, -4.979, 0.0], [0.0, 0.0, 28.879]], "elements": ["N", "N", "N", "N", "Mg", "Mg", "Mg", "Mg", "Si", "Si", "Si", "Si", "N", "N", "N", "N", "N", "N", "N", "N", "Si", "Si", "Si", "Si", "Mg", "Mg", "Mg", "Mg", "N", "N", "N", "N", "N", "N", "N", "N", "Mg", "Mg", "Mg", "Mg", "Si", "Si", "Si", "Si", "N", "N", "N", "N", "N", "N", "N", "N", "Si", "Si", "Si", "Si", "Mg", "Mg", "Mg", "Mg", "N", "N", "N", "N", "N", "N", "N", "N", "Mg", "Mg", "Mg", "Mg", "Si", "Si", "Si", "Si", "N", "N", "N", "N", "N", "N", "N", "N", "Si", "Si", "Si", "Si", "Mg", "Mg", "Mg", "Mg", "N", "N", "N", "N", "N", "N", "N", "N", "Mg", "Mg", "Mg", "Mg", "Si", "Si", "Si", "Si", "N", "N", "N", "N", "N", "N", "N", "N", "Si", "Si", "Si", "Si", "Mg", "Mg", "Mg", "Mg", "N", "N", "N", "N", "Cu", "Cu", "Cu", "Cu", "Cu", "Cu", "Cu", "Cu", "Cu", "Cu", "Au", "Au", "Au", "Au", "Au", "Au", "Au", "Au", "Au", "Au", "Cu", "Cu", "Cu", "Cu", "Cu", "Cu", "Cu", "Cu", "Cu", "Cu", "Au", "Au", "Au", "Au", "Au", "Au", "Au", "Au", "Au", "Au", "Cu", "Cu", "Cu", "Cu", "Cu", "Cu", "Cu", "Cu", "Cu", "Cu", "Au", "Au", "Au", "Au", "Au", "Au", "Au", "Au", "Au", "Au", "Cu", "Cu", "Cu", "Cu", "Cu", "Cu", "Cu", "Cu", "Cu", "Cu", "Au", "Au", "Au", "Au", "Au", "Au", "Au", "Au", "Au", "Au"], "positions_angstrom": [[0.945, -5.445, 5.5], [0.945, -0.466, 5.5], [7.389, -5.445, 5.5], [7.389, -10.423, 5.5], [0.818, -7.455, 5.537], [0.818, -2.476, 5.537], [7.262, -7.455, 5.537], [7.262, -12.433, 5.537], [3.963, -7.356, 6.056], [3.963, -2.378, 6.056], [10.407, -7.356, 6.056], [10.407, -12.335, 6.056], [3.836, -5.739, 5.852], [3.836, -10.718, 5.852], [10.28, -5.739, 5.852], [10.28, -10.718, 5.852], [2.577, -8.244, 6.28], [2.577, -3.265, 6.28], [9.021, -8.244, 6.28], [9.021, -13.222, 6.28], [2.32, -10.002, 6.349], [2.32, -5.024, 6.349], [8.764, -10.002, 6.349], [8.764, -5.024, 6.349], [5.672, -5.037, 6.391], [5.672, -10.016, 6.391], [12.116, -5.037, 6.391], [12.116, -10.016, 6.391], [5.459, -7.933, 6.592], [5.459, -2.954, 6.592], [11.903, -7.933, 6.592], [11.903, -12.912, 6.592], [2.233, -5.403, 8.116], [2.233, -10.381, 8.116], [8.677, -5.403, 8.116], [8.677, -10.381, 8.116], [2.381, -7.519, 8.281], [2.381, -2.541, 8.281], [8.825, -7.519, 8.281], [8.825, -12.498, 8.281], [5.648, -7.452, 8.318], [5.648, -2.474, 8.318], [12.092, -7.452, 8.318], [12.092, -12.431, 8.318], [5.823, -5.734, 8.411], [5.823, -10.713, 8.411], [12.267, -5.734, 8.411], [12.267, -10.713, 8.411], [0.603, -8.23, 8.925], [0.603, -3.252, 8.925], [7.047, -8.23, 8.925], [7.047, -3.252, 8.925], [0.808, -9.957, 9.025], [0.808, -4.978, 9.025], [7.252, -9.957, 9.025], [7.252, -4.978, 9.025], [4.013, -5.038, 9.099], [4.013, -10.017, 9.099], [10.458, -5.038, 9.099], [10.458, -10.017, 9.099], [4.224, -7.914, 9.228], [4.224, -2.935, 9.228], [10.668, -7.914, 9.228], [10.668, -12.893, 9.228], [1.0, -5.427, 10.724], [0.998, -0.439, 10.726], [7.432, -5.426, 10.718], [7.434, -10.403, 10.724], [0.794, -7.538, 10.88], [0.796, -2.541, 10.866], [7.24, -7.518, 10.852], [7.224, -12.506, 10.858], [4.039, -7.467, 10.942], [4.031, -2.496, 10.937], [10.474, -7.471, 10.923], [10.47, -12.451, 10.923], [3.84, -5.738, 11.056], [3.841, -10.722, 11.048], [10.277, -5.745, 11.027], [10.271, -10.722, 11.041], [2.62, -8.233, 11.573], [2.602, -3.247, 11.577], [9.043, -8.233, 11.542], [9.039, -13.21, 11.534], [2.414, -9.962, 11.663], [2.409, -4.976, 11.66], [8.849, -9.957, 11.649], [8.853, -4.979, 11.628], [5.655, -5.063, 11.757], [5.646, -9.996, 11.712], [12.08, -5.039, 11.714], [12.086, -10.022, 11.708], [5.478, -7.886, 11.88], [5.454, -2.957, 11.854], [11.897, -7.918, 11.848], [11.88, -12.904, 11.849], [2.212, -5.427, 13.365], [2.198, -10.453, 13.351], [8.651, -5.47, 13.302], [8.653, -10.425, 13.356], [2.419, -7.532, 13.563], [2.395, -2.576, 13.585], [8.838, -7.54, 13.504], [8.849, -12.505, 13.493], [5.614, -7.513, 13.614], [5.629, -2.517, 13.556], [12.016, -7.499, 13.559], [12.032, -12.488, 13.566], [5.829, -5.774, 13.76], [5.852, -10.742, 13.626], [12.232, -5.77, 13.658], [12.254, -10.759, 13.631], [0.594, -8.267, 14.132], [0.543, -3.294, 14.227], [7.069, -8.254, 14.248], [7.071, -3.292, 14.143], [0.768, -9.959, 14.205], [0.764, -5.005, 14.241], [7.238, -9.964, 14.252], [7.285, -4.982, 14.243], [4.007, -4.98, 14.375], [4.021, -10.097, 14.357], [10.414, -5.048, 14.352], [10.452, -10.043, 14.348], [4.194, -8.038, 14.404], [4.221, -2.92, 14.447], [10.587, -7.988, 14.361], [10.596, -12.938, 14.414], [15.017, -23.088, 16.739], [16.303, -25.512, 16.876], [17.631, -17.836, 16.341], [21.525, -25.45, 16.552], [18.921, -20.619, 16.528], [22.913, -27.702, 16.26], [20.254, -22.992, 16.307], [24.04, -20.475, 16.852], [25.632, -23.191, 16.203], [13.862, -20.567, 16.547], [13.768, -15.564, 16.568], [15.172, -17.98, 16.854], [16.381, -20.484, 16.878], [20.289, -17.946, 16.597], [17.546, -23.007, 16.58], [21.463, -20.48, 16.486], [18.99, -25.434, 16.655], [23.028, -22.863, 16.533], [24.193, -25.403, 16.871], [25.412, -27.964, 16.712], [13.485, -24.098, 18.893], [14.81, -16.548, 18.946], [15.993, -19.1, 19.04], [19.957, -26.622, 18.881], [17.409, -21.658, 18.918], [21.178, -19.073, 18.853], [18.648, -24.004, 18.844], [22.546, -21.555, 18.8], [23.721, -23.956, 18.936], [25.077, -26.64, 18.97], [16.101, -24.031, 18.954], [17.43, -16.623, 18.881], [18.583, -19.118, 18.704], [22.488, -26.55, 18.802], [19.978, -21.56, 18.799], [23.767, -19.044, 18.901], [21.205, -24.009, 18.735], [25.156, -21.587, 18.863], [13.4, -19.118, 18.799], [14.768, -21.572, 18.905], [15.91, -22.578, 21.099], [17.199, -25.068, 21.099], [18.488, -17.6, 21.099], [22.354, -25.068, 21.099], [19.776, -20.089, 21.099], [23.643, -27.557, 21.099], [21.065, -22.578, 21.099], [24.932, -20.089, 21.099], [13.333, -17.6, 21.099], [14.621, -20.089, 21.099], [14.621, -25.068, 21.099], [15.91, -17.6, 21.099], [17.199, -20.089, 21.099], [21.065, -27.557, 21.099], [18.488, -22.578, 21.099], [22.354, -20.089, 21.099], [19.776, -25.068, 21.099], [23.643, -22.578, 21.099], [24.932, -25.068, 21.099], [13.333, -22.578, 21.099], [14.389, -23.558, 23.315], [15.678, -16.09, 23.315], [16.967, -18.579, 23.315], [20.833, -26.047, 23.315], [18.255, -21.068, 23.315], [22.122, -18.579, 23.315], [19.544, -23.558, 23.315], [23.41, -21.068, 23.315], [24.699, -23.558, 23.315], [13.1, -21.068, 23.315], [16.967, -23.558, 23.315], [18.255, -26.047, 23.315], [19.544, -18.579, 23.315], [23.41, -26.047, 23.315], [20.833, -21.068, 23.315], [24.699, -28.536, 23.315], [22.122, -23.558, 23.315], [13.1, -16.09, 23.315], [14.389, -18.579, 23.315], [15.678, -21.068, 23.315]]}, "run_times": ["search of a film's placings with PET-MAD (208 atoms): 219 s on 16 vCPUs (AMD EPYC).", "r²SCAN+rVV10 relaxation of a slab, 5 runs (80 to 208 atoms): 75 to 1,671 s each on 16 vCPUs (AMD EPYC, Intel Xeon).", "r²SCAN+rVV10 levels of a slab (208 atoms): 305 s on 16 vCPUs (Intel Xeon)."]}